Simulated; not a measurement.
{"formula": "La4B6O15", "space_group": "C2/c", "property": "electric field gradients and quadrupole couplings", "method": {"name": "r²SCAN", "program": "dft", "known_error": "In our tests on 74 crystals, 83 quadrupole couplings of various elements lay typically 10% from the measured ones, and within 25% four times in five, though small ones can be far off."}, "notes": ["The gradients are for atoms at rest. Vzz is the tensor's principal value of largest size. A coupling is the size of eQVzz/h, for the isotope's tabulated quadrupole moment Q (Stone, IAEA, INDC(NDS)-0833, 2021). A site's number counts its element's sites in the structure's order.", "The remaining notes are on the crystal's structure and ground state.", "The gap in r²SCAN is typically 20 to 30% too narrow, by our tests."], "caution": "Some of these results are doubtful; see the notes after them.", "structure": {"cell": {"a": 12.182, "b": 4.486, "c": 19.777, "beta": 97.54}, "sites": [["La", "8f", 0.1216, 0.2101, 0.0935], ["La", "8f", 0.1416, 0.2121, 0.3035], ["B", "8f", 0.06, 0.282, 0.6943], ["B", "8f", 0.1051, 0.2899, 0.9107], ["B", "8f", 0.1735, 0.1996, 0.4726], ["O", "4e", 0, 0.8452, 0.25], ["O", "8f", 0.0023, 0.1833, 0.6253], ["O", "8f", 0.0585, 0.3985, 0.1955], ["O", "8f", 0.0931, 0.3918, 0.4326], ["O", "8f", 0.1303, 0.1025, 0.972], ["O", "8f", 0.1698, 0.1508, 0.7012], ["O", "8f", 0.1873, 0.2702, 0.8642], ["O", "8f", 0.2091, 0.2864, 0.5461]], "relaxed_in": "r²SCAN", "starting_structure": "a calculated one from the Materials Project"}, "values": {"sites": {"La1": {"Vzz_1e21_V_per_m2": -15.9, "asymmetry": 0.8, "isotope": "139La", "quadrupole_coupling_size_MHz": 79.0, "highest_NQR_line_MHz": 15.8}, "La2": {"Vzz_1e21_V_per_m2": -11.0, "asymmetry": 0.6, "isotope": "139La", "quadrupole_coupling_size_MHz": 55.0, "highest_NQR_line_MHz": 11.4}, "B1": {"Vzz_1e21_V_per_m2": -0.76, "asymmetry": 0.57, "Vzz_axis": "at 36° to its shortest bond (to O)", "isotope": "11B", "quadrupole_coupling_size_MHz": 0.745, "highest_NQR_line_MHz": 0.393}, "B2": {"Vzz_1e21_V_per_m2": -0.39, "asymmetry": 0.41, "Vzz_axis": "towards a neighbouring O", "isotope": "11B", "quadrupole_coupling_size_MHz": 0.387, "highest_NQR_line_MHz": 0.199}, "B3": {"Vzz_1e21_V_per_m2": 0.44, "asymmetry": 0.82, "Vzz_axis": "at 83° to its shortest bond (to O)", "isotope": "11B", "quadrupole_coupling_size_MHz": 0.427, "highest_NQR_line_MHz": 0.236}, "O1": {"Vzz_1e21_V_per_m2": 8.89, "asymmetry": 0.28, "isotope": "17O", "quadrupole_coupling_size_MHz": 5.5, "highest_NQR_line_MHz": 1.63}, "O2": {"Vzz_1e21_V_per_m2": 7.97, "asymmetry": 0.32, "isotope": "17O", "quadrupole_coupling_size_MHz": 4.93, "highest_NQR_line_MHz": 1.45}, "O3": {"Vzz_1e21_V_per_m2": 5.16, "asymmetry": 0.21, "isotope": "17O", "quadrupole_coupling_size_MHz": 3.19, "highest_NQR_line_MHz": 0.95}, "O4": {"Vzz_1e21_V_per_m2": 8.83, "asymmetry": 0.3, "isotope": "17O", "quadrupole_coupling_size_MHz": 5.47, "highest_NQR_line_MHz": 1.61}, "O5": {"Vzz_1e21_V_per_m2": 8.79, "asymmetry": 0.73, "isotope": "17O", "quadrupole_coupling_size_MHz": 5.44, "highest_NQR_line_MHz": 1.51}, "O6": {"Vzz_1e21_V_per_m2": 4.99, "asymmetry": 0.32, "isotope": "17O", "quadrupole_coupling_size_MHz": 3.09, "highest_NQR_line_MHz": 0.908}, "O7": {"Vzz_1e21_V_per_m2": 5.7, "asymmetry": 0.21, "isotope": "17O", "quadrupole_coupling_size_MHz": 3.53, "highest_NQR_line_MHz": 1.05}, "O8": {"Vzz_1e21_V_per_m2": -7.19, "asymmetry": 0.54, "isotope": "17O", "quadrupole_coupling_size_MHz": 4.45, "highest_NQR_line_MHz": 1.27}}}, "ground_state": {"method": "r²SCAN", "program": "dft", "energy_above_hull_meV_per_atom": 23, "magnetic_order": "none"}, "notes_on_the_results": {"notes": ["By Löwdin's projections, B1's p orbital along the axis of Vzz holds 0.63 electrons, and the two across it 0.60 each on average; B2's p orbital along the axis of Vzz holds 0.61 electrons, and the two across it 0.60 each on average; B3's p orbital along the axis of Vzz holds 0.58 electrons, and the two across it 0.60 each on average. These counts move charge from anions to cations, so they compare only between sites with like neighbours, and to about 0.03 electron. In our tests an imbalance of under 0.2 electron followed the gradient poorly.", "Where the asymmetry is near 1, Vzz's sign and axis say little."]}, "run_times": {"this_property": ["r²SCAN single point with electric field gradients (50 atoms, 80 k-points): 12 s on 16 vCPUs (AMD EPYC).", "r²SCAN single point (50 atoms, 80 k-points): 51 s on 16 vCPUs (Intel Xeon).", "Together these used 17 vCPU-minutes."]}}